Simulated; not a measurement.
{"material": "Os(0001) on MgTiO₃(10−14) (ilmenite structure)", "family": "metal films on oxides and halides", "design": {"metal": "Os(0001)", "substrate": "MgTiO3(10-14)"}, "interface": "Os(0001) on MgTiO₃(10−14) (ilmenite structure)", "metal_structure": "hcp", "model": "A clean film on a clean face, at 0 K. It is strained to a common cell with at least six of its atoms to a layer, and never to a smaller one or a multiple of that, even where the two lattices match, so it usually meets the face at many different sites. The work of adhesion is the work to part them, or twice the metal's surface energy if that is less. The contact angle follows from it by the Young–Dupré equation.", "method": "r²SCAN+rVV10 with PAW at 450 eV, in the DFT code. The learned potential PET-MAD searched for the face's reconstruction and the film's placing, and DFT relaxed the lowest that it found, with the ceramic's lower half held and the film's outer layers rigid. There is no dipole correction. Each material's crystal and surface energy, and an insulator's band edges, were calculated once beforehand, and aren't among this design's timed runs.", "check_against_measurements": {"summary": "The work of adhesion was compared with published wetting, mostly read at second hand (Harding 1970, Ogino 1973, Li 1992, Gladkikh 2015, and others). Nearly all is of liquid drops, whose works were divided by 0.78, the median ratio of the liquids' measured tensions to the calculated surface energies. On 46 pairs, changes were 0.73 J/m² off, against 0.84 for predicting none, but changes of substrate alone were no better than predicting none, and Fe, Co and Ni on silica came out about 1 J/m² too low. So the least change is supported only for a change of metal. A single contact angle, fitted to all pairs, does better, at 0.60. Pairs that reacted in the laboratory were left out, though some are allowed here, such as Ti on MgO. The angle was not scored, and the height and the barrier are unchecked. Three pairs that were found later, on Y₂O₃ and BaTiO₃, were missed by 0.4 to 0.6 J/m², and leave those figures nearly as they are. Only 16 of the listed crystals were compared, so the rest are unchecked, as are films of Sb, Bi and compounds.", "properties": {"work of adhesion": {"bar": "missed, with an error in a change of 0.73 J/m² where at most 0.45 was allowed, and 73% of signs right where 80% were needed", "least_change_taken_as_resolved": "0.8 J/m²"}}, "failed": {"a work of adhesion's change between two substrates": "an error in a change of 0.68 J/m², against a bar of 0.45 and 0.60 for predicting no change"}}, "known_limit": "The work to part is the strained film's, while the metal's surface energy is the unstrained one. The contact angle, the cap on the work of adhesion and any interface energy therefore mix the two, and may be biased where the strain changes the film's area by over 5%, as it does in this cell. The size of that bias wasn't calculated.", "warnings": ["There is no Hubbard U, and no spin unless the metal is a magnet, so electrons that pass to the oxide's cations are poorly described."], "work_of_adhesion_J_per_m2": 1.5, "work_to_part_J_per_m2": 1.5, "work_to_part_before_sides_relax_J_per_m2": 2.35, "work_to_part_by_PET_MAD_J_per_m2": 1.0, "given_back_as_sides_relax_J_per_m2": {"film": 0.1, "ceramic": 0.75}, "contact_angle_degrees": 126, "metal_surface_energy_J_per_m2": 3.64, "ceramic_surface_energy_mean_of_both_faces_J_per_m2": 1.35, "first_layer_above_highest_ceramic_atom_angstrom": 1.85, "first_layer_to_nearest_ceramic_atom": {"Os–O": {"least_angstrom": 1.94, "mean_angstrom": 2.65, "film_atoms": 11, "film_atoms_near_the_least": 6, "near_means_within_angstrom": 0.35}, "Os–Mg": {"least_angstrom": 2.81, "mean_angstrom": 3.43, "film_atoms": 11, "film_atoms_near_the_least": 3, "near_means_within_angstrom": 0.35}, "Os–Ti": {"least_angstrom": 2.73, "mean_angstrom": 3.5, "film_atoms": 11, "film_atoms_near_the_least": 2, "near_means_within_angstrom": 0.35}}, "in_the_top_angstrom_of_a_cell_of_the_bare_face": "3 O and 1 Ti", "area_angstrom2": 74.9, "film_principal_strains": [0.0545, 0.0005], "angle_as_laid_between_film_shortest_in_plane_bond_and_face_shortest_repeat_degrees": 13.8, "k_mesh": [4, 3, 1], "electron_barrier_with_HSE06_edges_eV": 1.38, "ceramic_HSE06_gap_on_its_mesh_eV": 5.34, "barrier_range_over_the_middle_atoms_eV": 0.31, "barrier_definition": "The bulk's HSE06 conduction edge, lined up on the electrostatic potential at the slab's middle atoms, less the slab's r²SCAN+rVV10 Fermi level. The range is the span of those atoms' line-ups. That span is between single sites of a thin, relaxed slab, and isn't the mean's error. In 173 test designs the innermost atoms alone moved the mean by at most about 0.25 eV.", "bulk_HSE06_and_r2SCAN_edges_seconds_on_16_CPUs": 20, "crystals": ["MgTiO₃ is indexed in R-3, with a = 5.043 Å, c = 13.833 Å, as DFT relaxed it. It started from the Crystallography Open Database's entry 9003758, which PET-MAD relaxed first."], "structure_relaxed_by_PET_MAD": {"cell_angstrom": [[-6.145, 4.172, 0.0], [-5.666, -8.345, 0.0], [0.0, 0.0, 29.652]], "elements": ["O", "O", "O", "O", "O", "O", "Mg", "Mg", "Ti", "Ti", "Ti", "Ti", "Mg", "Mg", "O", "O", "O", "O", "O", "O", "O", "O", "O", "O", "O", "O", "Mg", "Mg", "Ti", "Ti", "Ti", "Ti", "Mg", "Mg", "O", "O", "O", "O", "O", "O", "O", "O", "O", "O", "O", "O", "Mg", "Mg", "Ti", "Ti", "Ti", "Ti", "Mg", "Mg", "O", "O", "O", "O", "O", "O", "O", "O", "O", "O", "O", "O", "Mg", "Mg", "Ti", "Ti", "Ti", "Ti", "Mg", "Mg", "O", "O", "O", "O", "O", "O", "Os", "Os", "Os", "Os", "Os", "Os", "Os", "Os", "Os", "Os", "Os", "Os", "Os", "Os", "Os", "Os", "Os", "Os", "Os", "Os", "Os", "Os", "Os", "Os", "Os", "Os", "Os", "Os", "Os", "Os", "Os", "Os", "Os", "Os", "Os", "Os", "Os", "Os", "Os", "Os", "Os", "Os", "Os", "Os"], "positions_angstrom": [[-3.767, -1.721, 5.5], [-6.6, -5.894, 5.5], [-6.463, -0.955, 6.184], [-9.296, -5.127, 6.184], [-1.374, -0.049, 6.15], [-4.207, -4.221, 6.15], [-8.418, -0.275, 6.618], [-11.251, -4.447, 6.618], [-5.261, -2.33, 6.478], [-8.094, -6.502, 6.478], [-2.669, -1.131, 6.797], [-5.502, -5.304, 6.797], [-5.741, 0.718, 7.056], [-8.574, -3.455, 7.056], [-3.748, 0.54, 7.119], [-6.582, -3.632, 7.119], [-7.707, 1.461, 7.176], [-10.54, -2.712, 7.176], [-4.351, -1.933, 8.0], [-7.184, -6.106, 8.0], [-5.585, 2.595, 8.139], [-8.418, -1.578, 8.139], [-2.118, -0.743, 8.873], [-4.951, -4.915, 8.873], [-6.142, 0.107, 8.94], [-8.975, -4.065, 8.94], [-4.131, -0.222, 9.203], [-6.964, -4.394, 9.203], [-7.271, 1.909, 9.178], [-10.104, -2.263, 9.178], [-7.402, -1.072, 9.631], [-4.57, 3.1, 9.631], [-4.343, -3.133, 9.638], [-7.176, -7.305, 9.638], [-8.5, 0.7, 9.895], [-11.334, -3.472, 9.895], [-3.553, 1.576, 9.95], [-6.386, -2.596, 9.95], [-6.227, 2.367, 10.678], [-9.06, -1.806, 10.678], [-4.19, -1.39, 10.856], [-7.022, -5.563, 10.856], [-6.829, -0.609, 11.598], [-9.681, -4.774, 11.606], [-1.905, 0.271, 11.633], [-4.76, -3.879, 11.622], [-8.887, -0.035, 11.841], [-6.052, 4.103, 11.886], [-5.827, -2.12, 11.951], [-8.67, -6.291, 11.919], [-3.162, -0.889, 12.327], [-6.027, -5.025, 12.331], [-6.164, 1.168, 12.298], [-9.1, -2.943, 12.321], [-4.213, 0.808, 12.674], [-7.123, -3.276, 12.637], [-2.123, -2.438, 12.664], [-5.026, -6.597, 12.66], [-4.784, -1.754, 13.503], [-7.702, -5.798, 13.427], [-5.996, 2.966, 13.555], [-8.953, -1.147, 13.509], [-2.606, -0.479, 14.352], [-5.618, -4.608, 14.266], [-6.579, 0.395, 14.263], [-9.503, -3.648, 14.367], [-4.64, 0.027, 14.684], [-7.515, -3.914, 14.6], [-1.377, -1.909, 14.448], [-4.563, -6.236, 14.562], [-7.971, -0.652, 15.008], [-4.853, 3.384, 15.342], [-4.481, -3.191, 15.077], [-2.003, 1.289, 15.036], [-2.493, -3.051, 15.596], [-5.769, -7.254, 15.517], [-3.862, 1.828, 15.458], [-7.223, -2.2, 15.6], [-6.482, 2.639, 15.917], [-9.847, -1.046, 15.804], [-13.056, -0.377, 17.776], [-10.246, -1.1, 17.776], [-13.643, 2.24, 17.706], [-15.239, -2.262, 17.665], [-12.333, -2.974, 17.692], [-15.782, 0.38, 17.761], [-17.235, -4.196, 17.802], [-14.625, -4.913, 17.8], [-17.97, -1.519, 17.838], [-16.648, -6.767, 17.824], [-13.953, -7.498, 17.732], [-14.66, -0.745, 19.814], [-11.9, -1.491, 19.824], [-15.271, 1.938, 19.835], [-16.731, -2.618, 19.846], [-14.002, -3.36, 19.791], [-11.25, -4.121, 19.832], [-18.893, -4.522, 19.811], [-16.11, -5.266, 19.888], [-13.401, -6.042, 19.859], [-12.57, 1.171, 19.856], [-15.451, -7.933, 19.844], [-13.044, -0.347, 21.996], [-10.294, -1.105, 21.996], [-13.69, 2.309, 21.996], [-15.148, -2.243, 21.996], [-12.398, -3.002, 21.996], [-15.794, 0.412, 21.996], [-17.252, -4.14, 21.996], [-14.502, -4.898, 21.996], [-17.898, -1.484, 21.996], [-16.606, -6.795, 21.996], [-13.856, -7.554, 21.996], [-14.662, -0.726, 24.152], [-11.912, -1.485, 24.152], [-15.308, 1.929, 24.152], [-16.766, -2.622, 24.152], [-14.016, -3.381, 24.152], [-11.266, -4.14, 24.152], [-18.87, -4.519, 24.152], [-16.12, -5.278, 24.152], [-13.37, -6.036, 24.152], [-12.558, 1.171, 24.152], [-15.474, -7.933, 24.152]]}, "structure_relaxed_by_DFT": {"cell_angstrom": [[-6.145, 4.172, 0.0], [-5.666, -8.345, 0.0], [0.0, 0.0, 29.652]], "elements": ["O", "O", "O", "O", "O", "O", "Mg", "Mg", "Ti", "Ti", "Ti", "Ti", "Mg", "Mg", "O", "O", "O", "O", "O", "O", "O", "O", "O", "O", "O", "O", "Mg", "Mg", "Ti", "Ti", "Ti", "Ti", "Mg", "Mg", "O", "O", "O", "O", "O", "O", "O", "O", "O", "O", "O", "O", "Mg", "Mg", "Ti", "Ti", "Ti", "Ti", "Mg", "Mg", "O", "O", "O", "O", "O", "O", "O", "O", "O", "O", "O", "O", "Mg", "Mg", "Ti", "Ti", "Ti", "Ti", "Mg", "Mg", "O", "O", "O", "O", "O", "O", "Os", "Os", "Os", "Os", "Os", "Os", "Os", "Os", "Os", "Os", "Os", "Os", "Os", "Os", "Os", "Os", "Os", "Os", "Os", "Os", "Os", "Os", "Os", "Os", "Os", "Os", "Os", "Os", "Os", "Os", "Os", "Os", "Os", "Os", "Os", "Os", "Os", "Os", "Os", "Os", "Os", "Os", "Os", "Os"], "positions_angstrom": [[-3.767, -1.721, 5.5], [-6.6, -5.894, 5.5], [-6.463, -0.955, 6.184], [-9.296, -5.127, 6.184], [-1.374, -0.049, 6.15], [-4.207, -4.221, 6.15], [-8.418, -0.275, 6.618], [-11.251, -4.447, 6.618], [-5.261, -2.33, 6.478], [-8.094, -6.502, 6.478], [-2.669, -1.131, 6.797], [-5.502, -5.304, 6.797], [-5.741, 0.718, 7.056], [-8.574, -3.455, 7.056], [-3.748, 0.54, 7.119], [-6.582, -3.632, 7.119], [-7.707, 1.461, 7.176], [-10.54, -2.712, 7.176], [-4.351, -1.933, 8.0], [-7.184, -6.106, 8.0], [-5.585, 2.595, 8.139], [-8.418, -1.578, 8.139], [-2.118, -0.743, 8.873], [-4.951, -4.915, 8.873], [-6.142, 0.107, 8.94], [-8.975, -4.065, 8.94], [-4.131, -0.222, 9.203], [-6.964, -4.394, 9.203], [-7.271, 1.909, 9.178], [-10.104, -2.263, 9.178], [-7.402, -1.072, 9.631], [-4.57, 3.1, 9.631], [-4.343, -3.133, 9.638], [-7.176, -7.305, 9.638], [-8.5, 0.7, 9.895], [-11.334, -3.472, 9.895], [-3.553, 1.576, 9.95], [-6.386, -2.596, 9.95], [-6.227, 2.367, 10.678], [-9.06, -1.806, 10.678], [-4.19, -1.39, 10.856], [-7.022, -5.563, 10.856], [-6.832, -0.602, 11.577], [-9.68, -4.767, 11.582], [-1.909, 0.27, 11.616], [-4.765, -3.878, 11.607], [-8.897, -0.029, 11.841], [-6.056, 4.113, 11.89], [-5.825, -2.117, 11.953], [-8.664, -6.284, 11.92], [-3.157, -0.893, 12.336], [-6.02, -5.028, 12.344], [-6.157, 1.163, 12.292], [-9.097, -2.948, 12.333], [-4.206, 0.821, 12.668], [-7.118, -3.263, 12.642], [-2.135, -2.445, 12.657], [-5.028, -6.595, 12.648], [-4.778, -1.741, 13.477], [-7.692, -5.791, 13.411], [-6.001, 2.956, 13.508], [-8.966, -1.138, 13.48], [-2.59, -0.481, 14.341], [-5.598, -4.605, 14.265], [-6.562, 0.398, 14.231], [-9.493, -3.642, 14.329], [-4.623, 0.079, 14.663], [-7.5, -3.889, 14.622], [-1.326, -1.892, 14.427], [-4.542, -6.23, 14.569], [-7.972, -0.631, 14.956], [-4.795, 3.428, 15.39], [-4.464, -3.16, 15.074], [-1.983, 1.291, 14.996], [-2.461, -3.059, 15.592], [-5.76, -7.295, 15.482], [-3.821, 1.848, 15.466], [-7.265, -2.158, 15.602], [-6.424, 2.618, 15.903], [-9.823, -1.051, 15.797], [-13.025, -0.385, 17.755], [-10.24, -1.142, 17.771], [-13.618, 2.205, 17.705], [-15.217, -2.284, 17.666], [-12.292, -2.99, 17.673], [-15.744, 0.348, 17.735], [-17.194, -4.235, 17.78], [-14.621, -4.959, 17.788], [-17.941, -1.551, 17.824], [-16.639, -6.803, 17.813], [-13.92, -7.522, 17.732], [-14.646, -0.766, 19.787], [-11.896, -1.521, 19.795], [-15.27, 1.894, 19.819], [-16.732, -2.654, 19.817], [-13.975, -3.402, 19.758], [-11.234, -4.151, 19.806], [-18.863, -4.545, 19.786], [-16.1, -5.296, 19.846], [-13.367, -6.067, 19.817], [-12.552, 1.13, 19.82], [-15.449, -7.967, 19.814], [-13.033, -0.381, 21.911], [-10.283, -1.14, 21.911], [-13.679, 2.274, 21.911], [-15.137, -2.278, 21.911], [-12.387, -3.036, 21.911], [-15.783, 0.377, 21.911], [-17.241, -4.174, 21.911], [-14.491, -4.933, 21.911], [-17.887, -1.519, 21.911], [-16.595, -6.83, 21.911], [-13.845, -7.588, 21.911], [-14.651, -0.76, 24.066], [-11.901, -1.519, 24.066], [-15.297, 1.895, 24.066], [-16.755, -2.657, 24.066], [-14.005, -3.416, 24.066], [-11.255, -4.174, 24.066], [-18.859, -4.554, 24.066], [-16.109, -5.312, 24.066], [-13.359, -6.071, 24.066], [-12.547, 1.136, 24.066], [-15.463, -7.968, 24.066]]}, "run_times": ["search of a film's placings with PET-MAD (124 atoms): 175 s on 16 vCPUs (AMD EPYC).", "r²SCAN+rVV10 relaxation of a slab, 5 runs (44 to 124 atoms): 36 to 558 s each on 16 vCPUs (AMD EPYC, Intel Xeon).", "r²SCAN+rVV10 levels of a slab (124 atoms): 165 s on 16 vCPUs (Intel Xeon)."]}